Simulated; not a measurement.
{"formula": "BaMgPtAl", "space_group": "R3m", "property": "relaxed structure and formation energy", "method": {"name": "r²SCAN", "program": "dft", "known_error": "On alloys and other crystals with few anions or none in our tests, it missed measured formation enthalpies by 0.05 eV per atom and volumes by 1.5% on average. Its competing phases and elements may have used any of our builds. Put on one zero, their energies agreed within 0.13 meV per atom in nine of ten, but about one magnetic run in fifty ended in another state."}, "notes": ["The values with spin–orbit coupling rest on a further run, with no atom moved. All the others leave it out.", "The hull is built from a list of measured and predicted phases of these elements, in the same method. Most of those were relaxed by a learned potential and then loosely by DFT, which in a few left the potential's cell as it was.", "In our tests the cohesive energies of 22 transition metals missed by 0.4 eV per atom on average, and a compound carries its elements' errors in proportion.", "The states at the Fermi level are averaged over about 0.1 eV.", "The formation energy is relative to bcc Ba, hcp Mg, fcc Pt and fcc Al.", "Our list of phases has no other structure of this formula, so none was compared."], "values": {"formation_energy_eV_per_atom": -0.642, "energy_above_hull_meV_per_atom": 97, "cohesive_energy_eV_per_atom": 3.9, "band_gap_eV": 0.0, "states_at_fermi_level_per_eV_per_atom": 0.49, "unenhanced_sommerfeld_coefficient_mJ_per_K2_per_mol_of_atoms": 1.15, "density_g_per_cm3": 5.94, "volume_Å3_per_atom": 26.82, "magnetic_order": "none", "formation_energy_with_spin_orbit_eV_per_atom": -0.632, "band_gap_with_spin_orbit_eV": 0.0, "states_at_fermi_level_with_spin_orbit_per_eV_per_atom": 0.49, "dimensions_of_bonding": 3, "is_polar": true, "nearest_neighbours_Å": {"Pt–Al": 2.57, "Mg–Pt": 2.74, "Ba–Mg": 3.43}, "neighbours": {"Ba": "4 Mg (1 at 3.43 and 3 at 3.81 Å), 4 Al (3 at 3.53 and 1 at 3.83 Å), 3 Pt at 3.58 Å and 6 Ba at 4.46 Å", "Mg": "3 Pt at 2.74 Å, 3 Al at 2.77 Å and 4 Ba (1 at 3.43 and 3 at 3.81 Å)", "Pt": "3 Al at 2.57 Å, 3 Mg at 2.74 Å and 3 Ba at 3.58 Å", "Al": "3 Pt at 2.57 Å, 3 Mg at 2.77 Å and 4 Ba (3 at 3.53 and 1 at 3.83 Å)"}, "lowest_mixture_of_other_formulas": [{"formula": "Mg2PtAl", "space_group": "P6_3/mmc", "share_of_atoms": 0.5, "formation_energy_eV_per_atom": -0.759, "structure_is_from": "OQMD"}, {"formula": "Ba3Pt", "space_group": "R-3", "share_of_atoms": 0.25, "formation_energy_eV_per_atom": -0.579, "structure_is_from": "our own calculations"}, {"formula": "BaPtAl2", "space_group": "Cmcm", "share_of_atoms": 0.25, "formation_energy_eV_per_atom": -0.858, "structure_is_by_analogy": true}], "energy_above_that_mixture_meV_per_atom": 97}, "structure": {"cell": {"a": 4.455, "c": 18.722}, "sites": [["Ba", "3a", 0, 0, 0], ["Mg", "3a", 0, 0, 0.1833], ["Pt", "3a", 0, 0, 0.4661], ["Al", "3a", 0, 0, 0.7956]], "relaxed_in": "r²SCAN", "before_relaxation": {"source": "a calculated one from the Alexandria database", "space_group": "R3m", "cell": {"a": 4.449, "c": 18.966}, "sites": [["Ba", "3a", 0, 0, 0], ["Mg", "3a", 0, 0, 0.1881], ["Pt", "3a", 0, 0, 0.4681], ["Al", "3a", 0, 0, 0.7946]]}}, "notes_on_the_results": {"notes": ["DFT reaches this structure both by itself and after a learned potential has taken the relaxation's first steps. No distortion of lower symmetry was looked for, except any that an order of spins or orbitals brings, so the crystal may be unstable against one.", "No moments survive from a start with parallel spins."]}, "run_times": {"relaxation_and_ground_state": ["The learned potential PET-MAD, first guess at the structure, which DFT may not use (4 atoms): 11 s on 4 vCPUs (AMD EPYC).", "r²SCAN single point, 4 runs (4 atoms): from 7 s (320 k-points, light settings) to 12 s (320 k-points, spin-polarised, light settings) on 4 vCPUs (AMD EPYC), summing to 41 s.", "r²SCAN relaxation, 4 runs (4 atoms): from 20 s (392 k-points, 7 steps) to 37 s (392 k-points, spin-polarised, 6 steps) on 4 vCPUs (AMD EPYC), summing to 1.7 min.", "r²SCAN relaxation (4 atoms, 2,646 k-points, 5 steps): 16 s on 16 vCPUs (AMD EPYC).", "r²SCAN single point with band energies (4 atoms, 500 k-points, bands at 213 k-points): 14 s on 4 vCPUs (AMD EPYC).", "r²SCAN single point with density of states (4 atoms, 1,323 k-points): 26 s on 4 vCPUs (AMD EPYC).", "r²SCAN+SOC single point with density of states (4 atoms, 1,323 k-points): 16 s on 16 vCPUs (AMD EPYC).", "Together these used 21 vCPU-minutes."]}}